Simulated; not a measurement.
{"material": "monolayer ZrSe₃ on VS₂", "family": "contacts to monolayer semiconductors", "design": {"channel": "ZrSe3", "contact": "VS2", "face": null}, "system": "monolayer ZrSe₃ on VS₂", "channel": "ZrSe₃", "contact": "VS₂", "contact_structure": "1T", "contact_face": "(0001)", "method": "One unstrained sheet on a slab of the contact, relaxed in r²SCAN+rVV10 by our DFT code, with 0.1 eV of Gaussian smearing, from a structure that the learned potential PET-MAD had chosen and relaxed. The free sheet's HSE06 band edges, with spin–orbit shifts from r²SCAN in VASP, are placed by the electrostatic potential at the sheet's innermost atoms. The values are the cells' weighted mean.", "check_against_measurements": {"summary": "Against published spectra of 18 monolayers on clean conductors (such as those of Bruix et al.), hole barriers were 0.20 eV off (root mean square, and 0.64 at worst), and the change from one channel to another 0.13 eV off, while three monolayer transistors' electron barriers (Xing et al. and Liu et al.) were 0.16 to 0.63 eV under the calculated ones. The change from one contact to another is much less sure: in those spectra it was 0.23 eV off, no better than predicting no change (0.20), and in devices, mostly of thicker flakes that were calculated as one sheet, it was 0.34 eV off against 0.42, a gain that rests on one laboratory's series, with only 5 of 14 large calculated changes measured at half their size or more. One more measured contact gave no result, as its relaxation didn't settle. A later comparison, with one spectrum each of MoSSe, WSSe, PtTe₂, phosphorene, arsenene and PbI₂ (such as that of Sakano et al.), was worse: their hole barriers were 0.38 eV off (0.73 for phosphorene), and a change of channel 0.41 eV, against 0.73 for predicting none. Beyond those, only the dichalcogenides of Mo and W, PtSe₂, InSe and GaSe were compared. The other properties, the metallic compounds and most of the other contacts weren't.", "properties": {"electron barrier": {"bar": "missed, with an error of 0.23 eV in a change of contact in spectra, against 0.20 for predicting no change, though it met the bar in devices and, over all the spectra, for a change of channel", "least_change_taken_as_resolved": "0.45 eV"}, "hole barrier": {"bar": "missed, with an error of 0.23 eV in a change of contact in spectra, against 0.20 for predicting no change, though it met the bar in devices and, over all the spectra, for a change of channel", "least_change_taken_as_resolved": "0.45 eV"}}, "failed": {"a barrier's change between two contacts, against spectra": "an error in a change of 0.23 eV, against a bar of 0.40 and 0.20 for predicting no change, though it beat that against devices"}}, "limits": "This is an ideal, clean and static contact to an undoped sheet, unlike a metal that is evaporated straight onto one. The free sheet's edges are moved rigidly, which leaves out the contact's screening of the gap and the mixing of their states. Barriers read from transistors can be far lower. Only pure Fe, Co and Ni have spin, and no charge density wave is looked for, though a contact's free top layer can relax into one. The sheet can shift one thin slab's work function by up to about 0.3 eV.", "definitions": "The electron barrier is the sheet's conduction edge less the Fermi level, and the hole barrier the Fermi level less its valence edge. The spacing is between the two facing planes of atoms. The work of separation parts the two without letting either relax.", "free_sheet": {"structure": "ZrSe₃ type", "lattice_A": [3.761, 5.448], "ionisation_energy_eV": 5.752, "electron_affinity_eV": 4.528}, "values": {"electron_barrier_eV": 0.964, "hole_barrier_eV": 0.26, "work_function_of_slab_underside_eV": 5.669, "vacuum_level_change_on_adding_sheet_eV": -0.171, "rigid_work_of_separation_J_per_m2": 0.315, "spacing_between_outer_planes_A": 3.296}, "cells": [{"contact_thickness": "2 layers", "contact_strains": [0.0126, -0.0119], "area_A2": 122.95, "weight": 1, "values": {"electron_barrier_eV": 0.964, "hole_barrier_eV": 0.26, "work_function_of_slab_underside_eV": 5.669, "vacuum_level_change_on_adding_sheet_eV": -0.171, "rigid_work_of_separation_J_per_m2": 0.315, "spacing_between_outer_planes_A": 3.296}, "largest_force_eV_per_A": 0.037, "structure_from_learned_potential": {"cell_A": [[0.0, 5.448, 0.0], [-22.566, 0.0, 0.0], [0.0, 0.0, 32.552]], "symbols": ["Zr", "Zr", "Se", "Se", "Se", "Se", "Se", "Se", "Zr", "Zr", "Se", "Se", "Se", "Se", "Se", "Se", "Zr", "Zr", "Se", "Se", "Se", "Se", "Se", "Se", "Zr", "Zr", "Se", "Se", "Se", "Se", "Se", "Se", "Zr", "Zr", "Se", "Se", "Se", "Se", "Se", "Se", "Zr", "Zr", "Se", "Se", "Se", "Se", "Se", "Se", "S", "S", "S", "S", "S", "S", "S", "S", "S", "S", "S", "S", "S", "S", "V", "V", "V", "V", "V", "V", "V", "V", "V", "V", "V", "V", "V", "V", "S", "S", "S", "S", "S", "S", "S", "S", "S", "S", "S", "S", "S", "S", "S", "S", "S", "S", "S", "S", "S", "S", "S", "S", "S", "S", "S", "S", "V", "V", "V", "V", "V", "V", "V", "V", "V", "V", "V", "V", "V", "V", "S", "S", "S", "S", "S", "S", "S", "S", "S", "S", "S", "S", "S", "S"], "positions_A": [[-40.899, 5.313, 23.901], [-39.022, 8.042, 20.929], [-40.888, 6.871, 19.286], [-39.018, 6.476, 25.546], [-40.922, 9.21, 19.29], [-39.017, 9.582, 25.526], [-40.899, 8.037, 22.911], [-39.019, 10.765, 21.908], [-37.138, 5.313, 23.898], [-35.258, 8.044, 20.929], [-37.128, 6.872, 19.289], [-35.26, 6.476, 25.546], [-37.151, 9.213, 19.295], [-35.258, 9.582, 25.525], [-37.138, 8.037, 22.909], [-35.256, 10.766, 21.908], [-33.377, 5.314, 23.9], [-31.497, 8.044, 20.931], [-33.368, 6.877, 19.283], [-31.5, 6.477, 25.549], [-33.378, 9.218, 19.296], [-31.497, 9.582, 25.526], [-33.377, 8.038, 22.911], [-31.494, 10.767, 21.911], [-29.616, 5.315, 23.903], [-27.737, 8.042, 20.934], [-29.609, 6.879, 19.283], [-27.738, 6.476, 25.552], [-29.616, 9.218, 19.3], [-27.735, 9.582, 25.527], [-29.616, 8.039, 22.914], [-27.734, 10.767, 21.914], [-25.855, 5.315, 23.905], [-23.977, 8.04, 20.935], [-25.846, 6.884, 19.277], [-23.975, 6.476, 25.552], [-25.864, 9.222, 19.307], [-23.973, 9.581, 25.527], [-25.855, 8.039, 22.915], [-23.974, 10.766, 21.914], [-22.093, 5.314, 23.903], [-20.217, 8.04, 20.932], [-22.083, 6.876, 19.284], [-20.212, 6.476, 25.549], [-22.114, 9.214, 19.298], [-20.212, 9.581, 25.527], [-22.093, 8.038, 22.914], [-20.213, 10.765, 21.911], [-1.607, 2.674, 15.967], [0.003, -0.052, 15.953], [-4.847, 2.673, 15.962], [-3.226, -0.055, 15.954], [-8.081, 2.673, 15.934], [-6.453, -0.053, 15.947], [-11.3, 2.672, 15.899], [-9.679, -0.049, 15.93], [-14.504, 2.671, 15.885], [-12.898, -0.046, 15.914], [-17.71, 2.674, 15.908], [-16.114, -0.045, 15.918], [-20.935, 2.675, 15.946], [-19.335, -0.048, 15.937], [-3.222, 1.775, 14.514], [-1.608, 4.499, 14.501], [-6.445, 1.775, 14.498], [-4.836, 4.498, 14.496], [-9.669, 1.775, 14.464], [-8.063, 4.5, 14.484], [-12.894, 1.774, 14.433], [-11.286, 4.5, 14.463], [-16.117, 1.775, 14.438], [-14.505, 4.499, 14.455], [-19.342, 1.778, 14.475], [-17.725, 4.502, 14.47], [0.001, 1.777, 14.506], [-20.948, 4.502, 14.491], [-1.612, 0.878, 13.059], [-0.003, 3.599, 13.052], [-4.83, 0.877, 13.055], [-3.22, 3.597, 13.056], [-8.048, 0.876, 13.034], [-6.44, 3.599, 13.045], [-11.273, 0.874, 13.006], [-9.66, 3.602, 13.022], [-14.507, 0.872, 12.995], [-12.89, 3.606, 13.001], [-17.74, 0.875, 13.013], [-16.124, 3.606, 13.005], [-20.962, 0.878, 13.043], [-19.35, 3.604, 13.03], [-1.612, 2.724, 9.904], [0.0, 0.0, 9.904], [-4.836, 2.724, 9.904], [-3.224, 0.0, 9.904], [-8.059, 2.724, 9.904], [-6.448, 0.0, 9.904], [-11.283, 2.724, 9.904], [-9.671, 0.0, 9.904], [-14.507, 2.724, 9.904], [-12.895, 0.0, 9.904], [-17.731, 2.724, 9.904], [-16.119, 0.0, 9.904], [-20.954, 2.724, 9.904], [-19.343, 0.0, 9.904], [-3.224, 1.816, 8.454], [-1.612, 4.54, 8.454], [-6.448, 1.816, 8.454], [-4.836, 4.54, 8.454], [-9.671, 1.816, 8.454], [-8.059, 4.54, 8.454], [-12.895, 1.816, 8.454], [-11.283, 4.54, 8.454], [-16.119, 1.816, 8.454], [-14.507, 4.54, 8.454], [-19.343, 1.816, 8.454], [-17.731, 4.54, 8.454], [0.0, 1.816, 8.454], [-20.954, 4.54, 8.454], [-1.612, 0.908, 7.0], [0.0, 3.632, 7.0], [-4.836, 0.908, 7.0], [-3.224, 3.632, 7.0], [-8.059, 0.908, 7.0], [-6.448, 3.632, 7.0], [-11.283, 0.908, 7.0], [-9.671, 3.632, 7.0], [-14.507, 0.908, 7.0], [-12.895, 3.632, 7.0], [-17.731, 0.908, 7.0], [-16.119, 3.632, 7.0], [-20.954, 0.908, 7.0], [-19.343, 3.632, 7.0]]}, "structure_after_dft": {"cell_A": [[0.0, 5.448, 0.0], [-22.566, 0.0, 0.0], [0.0, 0.0, 32.552]], "symbols": ["Zr", "Zr", "Se", "Se", "Se", "Se", "Se", "Se", "Zr", "Zr", "Se", "Se", "Se", "Se", "Se", "Se", "Zr", "Zr", "Se", "Se", "Se", "Se", "Se", "Se", "Zr", "Zr", "Se", "Se", "Se", "Se", "Se", "Se", "Zr", "Zr", "Se", "Se", "Se", "Se", "Se", "Se", "Zr", "Zr", "Se", "Se", "Se", "Se", "Se", "Se", "S", "S", "S", "S", "S", "S", "S", "S", "S", "S", "S", "S", "S", "S", "V", "V", "V", "V", "V", "V", "V", "V", "V", "V", "V", "V", "V", "V", "S", "S", "S", "S", "S", "S", "S", "S", "S", "S", "S", "S", "S", "S", "S", "S", "S", "S", "S", "S", "S", "S", "S", "S", "S", "S", "S", "S", "V", "V", "V", "V", "V", "V", "V", "V", "V", "V", "V", "V", "V", "V", "S", "S", "S", "S", "S", "S", "S", "S", "S", "S", "S", "S", "S", "S"], "positions_A": [[-40.895, 5.336, 23.782], [-39.014, 8.065, 20.837], [-40.887, 6.879, 19.218], [-39.016, 6.512, 25.413], [-40.902, 9.227, 19.189], [-39.016, 9.611, 25.415], [-40.896, 8.062, 22.82], [-39.015, 10.786, 21.798], [-37.134, 5.336, 23.784], [-35.252, 8.059, 20.84], [-37.135, 6.882, 19.221], [-35.253, 6.509, 25.416], [-37.129, 9.231, 19.204], [-35.254, 9.608, 25.415], [-37.134, 8.061, 22.824], [-35.252, 10.784, 21.8], [-33.372, 5.334, 23.785], [-31.49, 8.057, 20.838], [-33.374, 6.899, 19.187], [-31.491, 6.508, 25.416], [-33.37, 9.247, 19.231], [-31.491, 9.608, 25.415], [-33.371, 8.056, 22.824], [-31.491, 10.783, 21.799], [-29.611, 5.335, 23.783], [-27.73, 8.06, 20.837], [-29.608, 6.881, 19.215], [-27.73, 6.511, 25.412], [-29.613, 9.228, 19.203], [-27.729, 9.61, 25.415], [-29.61, 8.06, 22.823], [-27.731, 10.783, 21.797], [-25.85, 5.336, 23.781], [-23.97, 8.057, 20.834], [-25.855, 6.875, 19.216], [-23.97, 6.509, 25.412], [-25.849, 9.22, 19.184], [-23.97, 9.609, 25.412], [-25.849, 8.061, 22.819], [-23.971, 10.782, 21.794], [-22.09, 5.335, 23.78], [-20.21, 8.059, 20.835], [-22.085, 6.891, 19.197], [-20.21, 6.51, 25.412], [-22.092, 9.237, 19.214], [-20.21, 9.61, 25.412], [-22.09, 8.058, 22.819], [-20.209, 10.784, 21.796], [-1.605, 2.607, 15.946], [-0.009, -0.123, 15.939], [-4.881, 2.735, 15.947], [-3.194, -0.011, 15.896], [-8.086, 2.596, 15.937], [-6.474, -0.076, 15.899], [-11.255, 2.727, 15.88], [-9.667, -0.097, 15.902], [-14.518, 2.612, 15.882], [-12.926, -0.004, 15.896], [-17.697, 2.674, 15.863], [-16.109, -0.127, 15.932], [-20.971, 2.692, 15.882], [-19.332, 0.014, 15.941], [-3.373, 1.955, 14.532], [-1.473, 4.269, 14.418], [-6.5, 1.712, 14.451], [-4.759, 4.742, 14.54], [-9.571, 1.622, 14.413], [-8.096, 4.236, 14.384], [-12.759, 1.977, 14.488], [-11.412, 4.726, 14.506], [-16.035, 1.512, 14.382], [-14.652, 4.301, 14.387], [-19.362, 2.013, 14.523], [-17.789, 4.555, 14.465], [-0.123, 1.525, 14.411], [-20.854, 4.614, 14.493], [-1.648, 0.806, 13.038], [0.027, 3.521, 13.021], [-4.826, 0.933, 13.0], [-3.236, 3.637, 13.029], [-8.043, 0.788, 12.981], [-6.427, 3.58, 13.047], [-11.289, 0.922, 12.974], [-9.696, 3.555, 13.032], [-14.484, 0.812, 13.013], [-12.892, 3.649, 12.981], [-17.75, 0.881, 13.015], [-16.159, 3.518, 12.987], [-20.952, 0.899, 13.023], [-19.355, 3.658, 12.979], [-1.612, 2.724, 10.042], [0.0, 0.0, 10.042], [-4.836, 2.724, 10.042], [-3.224, 0.0, 10.042], [-8.059, 2.724, 10.042], [-6.448, 0.0, 10.042], [-11.283, 2.724, 10.042], [-9.671, 0.0, 10.042], [-14.507, 2.724, 10.042], [-12.895, 0.0, 10.042], [-17.731, 2.724, 10.042], [-16.119, 0.0, 10.042], [-20.954, 2.724, 10.042], [-19.343, 0.0, 10.042], [-3.224, 1.816, 8.6], [-1.612, 4.54, 8.6], [-6.448, 1.816, 8.6], [-4.836, 4.54, 8.6], [-9.671, 1.816, 8.6], [-8.059, 4.54, 8.6], [-12.895, 1.816, 8.6], [-11.283, 4.54, 8.6], [-16.119, 1.816, 8.6], [-14.507, 4.54, 8.6], [-19.343, 1.816, 8.6], [-17.731, 4.54, 8.6], [0.0, 1.816, 8.6], [-20.954, 4.54, 8.6], [-1.612, 0.908, 7.144], [0.0, 3.632, 7.144], [-4.836, 0.908, 7.144], [-3.224, 3.632, 7.144], [-8.059, 0.908, 7.144], [-6.448, 3.632, 7.144], [-11.283, 0.908, 7.144], [-9.671, 3.632, 7.144], [-14.507, 0.908, 7.144], [-12.895, 3.632, 7.144], [-17.731, 0.908, 7.144], [-16.119, 3.632, 7.144], [-20.954, 0.908, 7.144], [-19.343, 3.632, 7.144]]}}], "notes_on_the_results": {"notes": ["the contact's top layer has distorted, by up to 0.28 Å, as in a charge density wave that fits this cell or by the sheet's pull, while the slab's bottom was held flat, so the barriers and the step in the vacuum level include any change that this makes in the contact"]}, "run_times": ["starting structure from the learned potential PET-MAD (132 atoms): 85 s on 16 vCPUs (AMD EPYC).", "r²SCAN+rVV10 relaxation in our DFT code (132 atoms): 3,528 s on 60 vCPUs (AMD EPYC).", "r²SCAN+rVV10 single point in our DFT code (132 atoms): 155 s on 60 vCPUs (Intel Xeon).", "r²SCAN+rVV10 single points on the whole and its two parts in our DFT code (132 atoms): 293 s on 60 vCPUs (AMD EPYC)."]}